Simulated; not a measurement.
{"property": "adsorption energy beyond DFT", "adsorbate": "TiCl4", "adsorbate_name": "titanium tetrachloride", "adsorbate_formula": "Cl4Ti", "surface": "bare bixbyite In₂O₃(111)", "series": ["Adsorption of compounds of Ti on bare bixbyite In₂O₃(111), changing the ligands", "Adsorption of the compounds MCl4 on bare bixbyite In₂O₃(111), changing the central atom M", "Adsorption of TiCl4 on bare oxides, changing the oxide", "Adsorption of TiCl4 on bixbyite In₂O₃(111), changing how the surface is ended"], "definition": "The energy of the slab with one adsorbate, less those of the relaxed clean slab and the free adsorbate, so that a negative one means binding. It has no zero-point, thermal or spin–orbit term.", "slab": "The slab was cut from the bulk crystal, with 3 trilayers, of which the lowest is held. Its back is bare and relaxed. Its cell has 72 O and 48 In, and one adsorbate on one side, which is 0.56 per nm².", "structures": "A value beyond DFT is from single points on r²SCAN+rVV10's lattice and structures, and not at its own minimum. The structure with the adsorbate is the lowest found in which it stays whole, from poses that learned potentials proposed. Its Ti is bonded to 1 O of the surface; 2 of its Cl are each bonded to 1 In of the surface. Within the slab 1 In–O bond opened.", "methods": {"RPA": "Exact exchange and the RPA's correlation on PBEsol's orbitals, with PAW, cutoffs of 570 eV for the orbitals and 200 eV for the response, and the DFT code's own corrections for that cutoff and for the mesh. It takes the whole slab, without spin, in a cell 22 Å high, with the Γ point, and the free adsorbate in a box. rSE adds renormalised single excitations.", "the functionals": "Plane-wave PAW DFT, with a dipole correction and Gaussian smearing of 0.01 eV, extrapolated to none. r²SCAN+rVV10 relaxed the slabs at a cutoff of 570 eV with the Γ point. rev-vdW-DF2, RPBE-D3, HSE06-D3 and ωB97M-V are self-consistent single points on those structures, at 510 eV (570 for ωB97M-V). D3 is the dftd3 library's, with zero damping for RPBE and Becke–Johnson damping for HSE06. The free adsorbate is in a box, at Γ. The DFT code's cutoffs are the middle of a smooth edge, and its single points have its search for lower electronic states. The slab's runs have no spin, and that with the adsorbate was tested for a magnetic state."}, "known_errors": {"beyond DFT": "This sort of face and adsorbate is unchecked against measurements. Against 25 measured energies of small molecules on bare MgO, TiO₂ and ZnO, RPA+rSE erred by 0.15 eV (24%) on average, nearly all by binding too strongly, which met our marks; RPA erred by 0.09 eV (15%) on average, which met our marks; r²SCAN+rVV10 erred by 0.12 eV (20%) in the same cases. rSE can overshoot in bonds to a metal with an empty d shell, as it did by 0.23 eV (29%) against 13 measurements on TiO₂. In 76 adsorptions on covalent faces, mostly weak ones (with a median of 0.4 eV), correcting a cluster to CCSD(T) moved RPA+rSE by 0.03 eV (6%) on average, and the RPA alone lay 0.09 eV (17%) from the result. In tests of convergence alone, a finer mesh or a higher response cutoff moved the RPA by 0.01 eV (1%) on average.", "the functionals": "Against 25 measured energies of small molecules on bare MgO, TiO₂ and ZnO, r²SCAN+rVV10 passed our check. It missed them by 0.12 eV on average (20% of their mean), always binding too strongly, and changes between like cases by 0.08 eV (23%). The other methods' errors in the energies were 9% in rev-vdW-DF2, 17% in RPBE-D3, 24% in HSE06-D3 and 19% in ωB97M-V. None of those adsorbates had Cl or Ti, so this case counts as unchecked. In 76 adsorptions of molecules on silicon and, less often, its oxide and nitride, mostly weak ones, the mean differences from our values corrected to CCSD(T) were 8% (0.05 eV) for r²SCAN+rVV10, 10% for rev-vdW-DF2, 12% for ωB97M-V, 15% for RPBE-D3 and 17% for HSE06-D3. In 70 random cases, two searches that were at least as thorough as this one differed by over 0.05 eV in five (by up to 1.2 eV, or about 50%), and in a sixth only one of them found a minimum with the molecule whole. So a lower structure is missed in a few per cent or more. In 25 cases, 1.3 to 2 times the area moved the energy by 0.02 eV on average (1%), and 0.19 at most. In 27 cases on nine crystalline faces, a slab half as thick again moved it by 0.01 eV on average (1%) and 0.08 at most, but on rutile TiO₂(110) the thickness moved it by up to 0.3 eV (12%)."}, "notes": ["In r²SCAN+rVV10 the search also met a lower product of a reaction, so the whole adsorbate is at best metastable."], "doubts": ["Some of these results are doubtful; see the notes after them."], "adsorption_energy_eV": {"RPA+rSE": -2.28, "RPA": -2.24, "r²SCAN+rVV10": -2.5, "rev-vdW-DF2": -1.95, "RPBE-D3": -1.86, "HSE06-D3": -2.76, "ωB97M-V": -2.69}, "agreement": "All the methods agree on the sign.", "parts_of_RPA+rSE_eV": {"without_correlation": -1.6, "RPA_correlation": -0.64, "single_excitations": -0.04}, "structure": {"about": "In Å, from the slab's nearest atom, with z along the outward normal.", "cell_ang": [[14.324, 0.0, 0.0], [-7.162, 12.405, 0.0], [0.0, 0.0, 29.0]], "adsorbate": ["Ti -0.91 -0.56 1.39", "Cl -2.85 -1.93 1.04", "Cl -2.89 1.20 0.63", "Cl 0.32 -2.25 2.08", "Cl -0.65 0.84 3.07"], "nearest_atoms_of_the_slab": ["O 0.00 0.00 0.00", "In -1.15 1.48 -1.34", "In -2.78 -2.04 -1.65", "In -4.85 1.32 -1.47", "O -2.98 2.04 -2.22", "O -0.97 -2.97 -1.07", "O -1.12 3.57 -0.85", "O -5.02 3.41 -0.93", "O 2.08 -2.81 -0.85", "O -4.49 -0.86 -1.91", "In 0.49 -1.65 -1.66", "In -3.07 4.16 -1.32", "O -3.30 -4.19 -1.81", "O -1.30 -0.45 -2.27", "In 2.42 1.35 -1.37"]}, "notes_on_the_results": {"doubts": ["It counts as whole, but has 1 Ti–Cl bond stretched by over 18%, and so has gone part of the way to a reaction."]}, "run_times": ["the RPA on PBEsol's orbitals, in the DFT code, 2 runs (120 to 125 atoms): 110 to 111 s each on one H200.", "the RPA on PBEsol's orbitals, for the free adsorbate, in the DFT code (5 atoms): 21 s on one H200."]}